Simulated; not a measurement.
{"formula": "VPt9Zn2", "space_group": "P4/mmm", "property": "Bader charges", "method": {"name": "r²SCAN, with Bader's analysis of the density", "program": "our DFT code", "known_error": "In our tests on over 100 crystals, our DFT code's and VASP's mean charges of an element differed by 0.01 e in the median, and by about 0.3 e at most, in perchlorates, where our DFT code's match a calculation with all the electrons."}, "notes": ["Sites are numbered by element in the order of the structure's list, and are given only where an element's atoms differ by 0.05 e or more.", "A Bader charge is not an oxidation state: in a salt it's usually smaller, and in an alloy it also counts how the atoms share the space.", "Our own script averages the atoms' charges, and gives any maximum of the density on a bond between two like atoms of a non-metal or metalloid to those atoms.", "Electrons between the atoms, as in an electride, count as an atom's unless the density has a maximum there.", "The values leave out spin–orbit coupling.", "The remaining notes are on the crystal's structure and ground state.", "r²SCAN can give a metal moments that are too large, or that the real one lacks, and can choose the wrong order."], "caution": "The crystal's structure or ground state is in some doubt; see the notes after the results.", "values": {"mean_charges_e": {"V": 1.45, "Pt": -0.34, "Zn": 0.78}, "charges_of_unlike_sites_e": {"Pt1": -0.41, "Pt2": -0.28, "Pt3": -0.29, "Pt4": -0.37}, "mean_basin_volumes_Å3": {"V": 8.9, "Pt": 16.5, "Zn": 9.8}}, "structure": {"cell": {"a": 3.892, "c": 11.658}, "sites": [["V", "1a", 0, 0, 0], ["Pt", "1c", 0.5, 0.5, 0], ["Pt", "2e", 0, 0.5, 0.5], ["Pt", "2h", 0.5, 0.5, 0.3322], ["Pt", "4i", 0, 0.5, 0.1633], ["Zn", "2g", 0, 0, 0.3364]], "relaxed_in": "r²SCAN", "starting_structure": "a calculated one from the Alexandria database"}, "ground_state": {"method": "r²SCAN", "program": "our DFT code", "energy_above_hull_meV_per_atom": 0, "magnetic_order": "antiferromagnetic", "kind_of_order_is_decided_in_this_method": false}, "notes_on_the_results": {"notes": ["The remaining notes are on the crystal's structure and ground state.", "The magnetic order is undecided, since the lowest states are too close to rank with confidence."]}, "run_times": {"this_property": ["Our DFT code, r²SCAN single point with Bader charges (24 atoms, 392 k-points, spin-polarised): 2.5 min on 16 vCPUs (AMD EPYC)."]}}